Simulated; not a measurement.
{"formula": "K4Ba2SnP4", "space_group": "Cc", "property": "spin–orbit splittings at the band edges", "method": {"name": "r²SCAN with spin–orbit coupling", "program": "dft", "known_error": "In our tests on 11 semiconductors with no atom heavier than tellurium, r²SCAN's split-off energies were typically 5% under the measured ones (in Carrier and Wei, arXiv:cond-mat/0403409), while its gaps are usually too narrow, and its spin splittings have had only one test against measurement (Sakano et al., arXiv:1205.3005)."}, "notes": ["The bands, and so the gap, were made self-consistent with spin–orbit coupling, with no atom moved.", "Coordinates of k are in the reciprocal axes of the conventional cell."], "caution": "The crystal's structure or ground state is in some doubt; see the notes after the results.", "values": {"r²SCAN_gap_without_the_coupling_eV": 1.13, "r²SCAN_gap_with_the_coupling_eV": 1.12, "valence_top_at": "near k = (0, 0.17, 0)", "conduction_bottom_at": "Γ", "valence_spin_splitting_meV": 13, "valence_spin_splitting_coefficient_α_eV_Å": 0.14, "conduction_spin_splitting_meV": 0, "conduction_spin_splitting_coefficient_α_eV_Å": "under 0.05"}, "structure": {"cell": {"a": 10.289, "b": 17.742, "c": 7.79, "beta": 91.97}, "sites": [["K", "4a", 0, 0.0713, 0], ["K", "4a", 0.0809, 0.2362, 0.7033], ["K", "4a", 0.0893, 0.4275, 0.5467], ["K", "4a", 0.2971, 0.3547, 0.0216], ["Ba", "4a", 0.2877, 0.0269, 0.6988], ["Ba", "4a", 0.4996, 0.2371, 0.7072], ["Sn", "4a", 0.2962, 0.1666, 0.3184], ["P", "4a", 0.0886, 0.097, 0.4061], ["P", "4a", 0.2891, 0.3017, 0.421], ["P", "4a", 0.298, 0.16, 0.9888], ["P", "4a", 0.4953, 0.0958, 0.4403]], "relaxed_in": "r²SCAN+rVV10", "starting_structure": "a calculated one from the Materials Project"}, "ground_state": {"method": "r²SCAN+rVV10", "program": "dft", "energy_above_hull_meV_per_atom": 0, "magnetic_order": "none"}, "notes_on_the_results": {"notes": ["Without the coupling, neither edge is a threefold level that lies clear of the other bands, so no split-off energy is given.", "Spins at the valence edge: the band's two branches lie 13 meV apart. The edge lies 0.059 Å⁻¹ from Γ, where time reversal makes them meet, and 7.3 meV higher than the band there. Near Γ they part by 2αk, with a linear coefficient α of 0.14 eV Å along [0 1 0], 0.08 roughly along [1 0 2], and next to nothing at right angles to both. The spins mix Rashba's pattern with Dresselhaus's. Their component along any one axis makes up at most 75% of their squared length, with each direction of k weighted by its splitting squared. Rashba's pattern makes up 54% of the spins' squared length, with the same weights.", "Spins at the conduction edge: the band's two branches lie within 1 meV of each other. Near Γ they have no splitting that is linear in k, or one with a coefficient under 0.05 eV Å. The fit gives about 0.036, which is too small to be resolved here.", "The remaining notes are on the crystal's structure and ground state.", "At its size, the gap in r²SCAN+rVV10 is typically 20 to 40% too narrow, by our tests, and can be under half the real one."]}, "run_times": {"this_property": ["r²SCAN single point (22 atoms, 16 k-points): 13 s on 4 vCPUs (AMD EPYC).", "r²SCAN single point (22 atoms, 64 k-points): 18 s on 16 vCPUs (Intel Xeon).", "r²SCAN single point with band energies (22 atoms, 16 k-points, bands at 46 k-points): 42 s on 16 vCPUs (Intel Xeon).", "r²SCAN single point with band energies (22 atoms, 16 k-points, bands at 5 k-points): 17 s on 4 vCPUs (AMD EPYC).", "r²SCAN+SOC single point with band energies (22 atoms, 16 k-points, with a search for the band edges over many further k-points): 3.1 min on 16 vCPUs (Intel Xeon).", "Together these used 68 vCPU-minutes."]}}